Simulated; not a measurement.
{"formula": "Sb2O2(SO4)", "space_group": "P2_12_12", "property": "large polarons", "method": {"name": "r²SCAN+rVV10, by Fröhlich's model and Feynman's solution of it, from the band masses, the Born charges and the vibrations at Γ, with the response to a field in r²SCAN", "program": "dft", "known_error": "In our tests on six simple semiconductors and halides, the electrons' coupling lay within 20% of the value that follows from measurements in five (listed by Devreese, arXiv:cond-mat/0004497) and was half of it in CuCl (whose measured phonon we took from memory), and holes, edges of d or f bands and compounds of Pb, Bi or Po weren't tested."}, "notes": ["Spin–orbit coupling is left out. Where an edge is made of the levels of Sb, other than s levels, it can change that carrier's mass severalfold, and the other values change with the mass.", "Masses are in electron masses, at the polar phonons' energy from each band edge, and α is the Fröhlich coupling. The model leaves out short-range forces, which can trap a carrier whatever its α.", "Here k is in the reciprocal vectors of the cell that is given.", "The remaining notes are on the crystal's structure and ground state.", "The gap in r²SCAN+rVV10 is typically 20 to 30% too narrow, by our tests.", "With spin–orbit coupling a gap in r²SCAN+rVV10 is usually too narrow, so it needn't be nearer the real one than the gap without."], "values": {"electron_frohlich_coupling": 3.61, "electron_polaron_binding_meV": 177, "electron_polaron_mass_m_e": 2.5, "hole_frohlich_coupling": null, "hole_polaron_binding_meV": null, "hole_polaron_mass_m_e": null, "mean_longitudinal_polar_phonon_meV": 47}, "structure": {"cell": {"a": 4.993, "b": 10.84, "c": 4.956}, "sites": [["Sb", "4c", 0.1338, 0.3143, 0.2059], ["S", "2a", 0, 0, 0.191], ["O", "4c", 0.0073, 0.7497, 0.8648], ["O", "4c", 0.0433, 0.1089, 0.3636], ["O", "4c", 0.239, 0.9824, 0.0154]], "relaxed_in": "r²SCAN+rVV10", "starting_structure": "a guess, made by putting other elements into another crystal's structure, and relaxing or resizing it with learned potentials"}, "ground_state": {"method": "r²SCAN+rVV10", "program": "dft", "energy_above_hull_meV_per_atom": 0, "magnetic_order": "none"}, "notes_on_the_results": {"notes": ["ε∞ is 3.61 and ε₀ is 15.0, and 1/ε∞ − 1/ε₀, as a mean over directions, is 0.199. The longitudinal polar modes that screen most lie between 21 and 142 meV. One mean stands for them only roughly.", "Electrons, at a point near k = (0.3, 0, 0.27): the conductivity mass is 0.95, and α uses ⟨√m⟩² = 1.0. Summed over the polar modes, α is 3.61, and with a mean phonon of 47 meV the length √(ħ/2mω) is 8.9 Å. The polaron is bound by 177 meV, and its mass is 2.5. With the band's anisotropy, the coupling is taken to add to the polaron's mass as α = 4.07 would in a round band. By direction and band, the masses run from about 0.57 to 1.9 or more, so one mass stands for them only roughly. Another valley at Γ, 0.10 eV further from the gap, is left out.", "Holes, at a point near k = (0.14, 0, 0.5): the conductivity mass is 2.4, and α uses ⟨√m⟩² = 2.5. Summed over the polar modes, α is 5.66, and with a mean phonon of 47 meV the length √(ħ/2mω) is 5.7 Å. The polaron is bound by 292 meV, and its mass is 15. The polaron's binding and mass are unsure, since so strongly coupled a carrier may well trap itself and hop, which a large polaron's model doesn't describe. None of these numbers for the holes counts as a value, since in r²SCAN+rVV10 another valley at a point near k = (0, 0, 0.21), or a flat stretch of the band, lies within 0.05 eV of their edge, and the model leaves that out."]}, "run_times": {"this_property": ["r²SCAN+rVV10 finite-difference Γ-point phonons with their ground state (18 atoms, 48 k-points): 2.1 min on 16 vCPUs (AMD EPYC).", "r²SCAN DFPT permittivity and Born charges with their ground state (18 atoms, 48 k-points, further k-points of its own for the field's response): 16 s on 16 vCPUs (AMD EPYC).", "r²SCAN+rVV10 single point with band energies, 2 runs (18 atoms, 48 k-points): 20 s (bands at 197 k-points) and 21 s (bands at 98 k-points) on 16 vCPUs (AMD EPYC).", "r²SCAN+rVV10 single point with band energies, 4 runs (18 atoms, 48 k-points): from 13 s (bands at 4 k-points) to 17 s (bands at 8 k-points) on 4 vCPUs (AMD EPYC), summing to 61 s.", "Together these used 53 vCPU-minutes."]}}